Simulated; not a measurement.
{"formula": "InP", "space_group": "F-43m", "property": "a dopant's or impurity's charge states, levels and formation energy", "of": {"defect": "As on P's site"}, "series": ["Guests on P's site in InP (F-43m)", "As on P's site in different crystals"], "results": {"r²SCAN+rVV10": {"method": {"name": "r²SCAN+rVV10 supercell at one k-point, searched from several starting structures in PBEsol, corrected for its size, and set against HSE06's band edges, with the energies of the states that are stable or nearly so from a larger supercell of 128 atoms at four k-points", "program": "VASP 6.6.1 for the supercells and the alignment of the band edges, and our DFT code for the host's permittivities, gap in HSE06 and competing phases, with our own scripts for the search, the relaxations and the size correction", "known_error": "As it's run here, against 16 measured levels of s and p elements on a site (12 in Si or Ge), this method was 0.09 eV off on average, or 7% of the gap (34% at worst), where guessing mid-gap is 31% off. That passed our mark. It gave no value for 2 more. The tests of the method as it's run here weren't blind: the calculation, and our rules for which values count, were refined after results on those cases had been seen, though nothing was fitted to them. Formation energies were checked only for 8 interstitial 3d metals in Si, and were 0.43 eV (16%) from measured ones on average, and mostly too low.", "formation_energies": "They are VASP's, all raised by 0.01 eV, which is our DFT code's difference from it on single points at a charge of 0, each with its own elements. That is because VASP's PAW files here are lighter."}, "values": {"host_band_gap_in_HSE06_eV": 1.42, "stable_charges": [0], "transition_levels": [], "formation_energy_with_fermi_level_at_valence_band_top_eV": {"0": 0.04}, "formation_energy_with_fermi_level_in_mid_gap_eV": 0.04, "growth_for_these_energies": {"favours_the_defect": "most", "chemical_potentials_from_elements_at_0_K_eV": {"As": -0.02, "P": 0.0}, "in_equilibrium_with": ["solid InAs from the Materials Project"]}}, "bader_charges": {"method": "Bader's partition of r²SCAN+rVV10's density in our DFT code, on VASP's structures and spins, in units of e. They are usually much smaller than formal charges.", "by_the_cell's_charge": {"0": {"guest": -0.86, "atom_that_it_replaces": -0.97, "nearest_neighbours": [{"element": "In", "count": 4, "mean_charge": 0.94, "in_the_perfect_crystal": 0.97}]}}}, "second_code": {"method": "Our DFT code repeated the stable states in r²SCAN+rVV10 as single points on VASP's structures and spins, with its own PAW files and its own energies of the elements. It then searched each for a lower electronic state, with the spin free and the atoms held. The structures, the band edges, any change in a larger supercell and any hydrogen-like estimate are taken from the first calculation, so those aren't checked.", "formation_energy_from_the_elements_in_mid_gap": {"VASP_eV": 0.01, "dft_eV": 0.02}, "search_by_charge": {"0": "It found no state more than 0.05 eV lower."}}}, "HSE06": {"method": {"name": "HSE06 supercell at one k-point, with the atoms relaxed from where r²SCAN+rVV10 left them after a search in PBEsol, and corrected for its size, with r²SCAN+rVV10's changes of energy in a larger supercell of 128 atoms at four k-points", "program": "Our DFT code, after the semilocal runs in VASP 6.6.1, with our own scripts for the search, the relaxations and the size correction", "known_error": "As it's run here, against 18 measured levels of s and p elements on a site (13 in Si or Ge), this method was 0.08 eV off on average, or 9% of the gap (36% at worst), and mostly too high, where guessing mid-gap is 32% off. That passed our mark. The tests of the method as it's run here weren't blind: the calculation, and our rules for which values count, were refined after results on those cases had been seen, though nothing was fitted to them."}, "values": {"host_band_gap_eV": 1.42, "stable_charges": [0], "transition_levels": []}}, "DD-RSH-CAM": {"method": {"name": "DD-RSH-CAM supercell at one k-point, with the atoms relaxed from where r²SCAN+rVV10 left them after a search in PBEsol, and corrected for its size, with r²SCAN+rVV10's changes of energy in a larger supercell of 128 atoms at four k-points", "program": "Our DFT code, after the semilocal runs in VASP 6.6.1, with our own scripts for the search, the relaxations and the size correction", "known_error": "As it's run here, against 16 measured levels of s and p elements on a site (13 in Si or Ge), this method was 0.10 eV off on average, or 10% of the gap (42% at worst), and mostly too high, where guessing mid-gap is 31% off. That passed our mark. It gave no value for 2 more. The tests of the method as it's run here weren't blind: the calculation, and our rules for which values count, were refined after results on those cases had been seen, though nothing was fitted to them."}, "values": {"host_band_gap_eV": 1.45, "stable_charges": [0], "transition_levels": []}}}, "agreement": "The functionals r²SCAN+rVV10, HSE06 and DD-RSH-CAM agree that this defect stays neutral, with no donor or acceptor level. These results aren't independent: the hybrids start from r²SCAN+rVV10's structures and spins, or from each other's, and try no other charge, and r²SCAN+rVV10 takes HSE06's band edges.", "formation_energy_from_the_elements_in_mid_gap": {"about": "The guest comes from its element at 0 K, and any atom that it replaces returns to its own, so no compound limits their chemical potentials. The Fermi level is in the middle of HSE06's gap, and each method has its own lowest charge there. The elements have r²SCAN's structures and magnetic orders in each method, but for weak moments and moves worth under 0.05 eV, and any change that r²SCAN found in a larger supercell is added in each. Unless it's noted otherwise, the r²SCAN and rev-vdW-DF2 values are VASP's, shifted by our DFT code's difference from it on single points in r²SCAN. The HSE06 value comes from the same code and supercells as its levels, with no dispersion forces. The rev-vdW-DF2 value comes from single points in VASP on r²SCAN's structures and spins, at each charge within 0.5 eV of the lowest in r²SCAN. HSE06's and rev-vdW-DF2's formation energies haven't been checked against measurements.", "r²SCAN+rVV10": {"program": "VASP, shifted towards our DFT code", "charge": 0, "energy_eV": 0.02}, "HSE06": {"program": "our DFT code", "charge": 0, "energy_eV": 0.03, "by_charge_with_fermi_level_at_valence_band_top_eV": {"0": 0.03}}, "rev-vdW-DF2": {"program": "VASP, shifted towards our DFT code", "charge": 0, "energy_eV": 0.08}, "agreement": {"on_the_sign": "too near zero to tell", "spread_eV": 0.06}}, "explaining_quantities": {"about": "These are for the first supercell, and the charges that came out stable, except those whose energy is only an estimate. Each functional relaxes from the last one's structure, and stops once it's predicted to gain under 8 meV more (16 in r²SCAN, after its first step), so distances may be a few hundredths of an Å off its own minimum, or still the last one's. One k-point can split bonds that should be equal, by as much as 6% for a soft centre in a narrow gap, and so a splitting of that size doesn't show a real distortion. A guest's move off its site may be false too. Orbitals are Kohn–Sham ones at the supercell's one k-point, which misses the band edges, and count from that functional's own valence-band top with no correction for the cell's charge, so they aren't transition levels. The nearest atoms needn't all be bonded.", "host_band_edges_on_r²SCAN+rVV10's_structure_with_the_mean_potentials_aligned": {"r²SCAN+rVV10": {"valence_band_top_eV": 0.0, "conduction_band_bottom_eV": 1.06}, "HSE06": {"valence_band_top_eV": -0.24, "conduction_band_bottom_eV": 1.18}}, "host_static_permittivity_in_r²SCAN_principal_values": [12.5, 12.5, 12.5], "r²SCAN+rVV10": {"moments_and_shares": "within VASP's atomic spheres", "nearest_atoms_of_the_replaced_atom_Å": {"In": [2.55, 2.55, 2.55, 2.55]}, "by_charge": {"0": {"no_atom_moved_in_this_functional": true, "nearest_atoms_Å": {"In": [2.6, 2.6, 2.6, 2.6]}, "guest_off_its_site_Å": 0.01, "largest_move_of_a_host_atom_Å": 0.06, "the_cell's_moment_μB": 0, "highest_filled_orbital": {"eV": -0.07, "percent_on_the_guest": 4}, "lowest_empty_orbital": {"eV": 2.13, "percent_on_the_guest": 1}}}}, "HSE06": {"moments_and_shares": "Hirshfeld's and Voronoi's, in our DFT code", "nearest_atoms_of_the_replaced_atom_Å": {"In": [2.55, 2.55, 2.55, 2.55]}, "by_charge": {"0": {"no_atom_moved_in_this_functional": true, "nearest_atoms_Å": {"In": [2.6, 2.6, 2.6, 2.6]}, "guest_off_its_site_Å": 0.01, "largest_move_of_a_host_atom_Å": 0.06, "the_cell's_moment_μB": 0, "highest_filled_orbital": {"eV": -0.13, "percent_on_the_guest": 4}, "lowest_empty_orbital": {"eV": 2.58, "percent_on_the_guest": 1}}}}, "DD-RSH-CAM": {"moments_and_shares": "Hirshfeld's and Voronoi's, in our DFT code", "nearest_atoms_of_the_replaced_atom_Å": {"In": [2.55, 2.55, 2.55, 2.55]}, "by_charge": {"0": {"no_atom_moved_in_this_functional": true, "nearest_atoms_Å": {"In": [2.6, 2.6, 2.6, 2.6]}, "guest_off_its_site_Å": 0.01, "largest_move_of_a_host_atom_Å": 0.06, "the_cell's_moment_μB": 0, "highest_filled_orbital": {"eV": -0.12, "percent_on_the_guest": 4}, "lowest_empty_orbital": {"eV": 2.67, "percent_on_the_guest": 1}}}}}, "structure": {"host": {"relaxed_in": "r²SCAN+rVV10", "relaxed_by": "our DFT code", "cell": {"a": 5.886}, "sites": [["In", "4a", 0, 0, 0], ["P", "4c", 0.25, 0.25, 0.25]], "starting_structure": "a measured one from the Crystallography Open Database"}, "defect_in_r²SCAN+rVV10": {"supercell_vectors_Å": [[-8.829, 0.0, 8.829], [0.0, 8.829, 8.829], [-8.829, 8.829, 0.0]], "the_16_nearest_atoms_from_the_guest_by_charge_Å": {"0": [["In", -1.5, -1.5, -1.5], ["In", -1.5, 1.5, 1.51], ["In", 1.5, -1.5, 1.51], ["In", 1.51, 1.5, -1.5], ["P", -0.01, 2.94, -2.95], ["P", -2.95, 2.94, 0.0], ["P", -2.95, 0.0, -2.95], ["P", 2.94, -2.95, 0.0], ["P", 0.0, 2.95, 2.95], ["P", 2.95, 2.95, 0.01], ["P", 0.0, -2.95, -2.95], ["P", -2.95, -2.95, 0.01], ["P", -2.95, -0.01, 2.95], ["P", 2.95, 0.0, 2.95], ["P", 2.95, -0.01, -2.95], ["P", 0.0, -2.96, 2.96]]}}}, "notes": {"on all the methods": ["Charges from +2 to −2 were calculated, in a supercell of 54 atoms whose images lie 12.5 Å apart. There, at one mean-value k-point, away from Γ, VASP relaxed 21 defect structures with PBEsol, and then, with r²SCAN+rVV10, the best at each charge that the defect held. A relaxation stops, often at its first step in the second functional, once it is predicted to gain under 4 meV more in the first or 8 meV in the second (16 after its first step), and that gain is counted. One that runs out of steps may have up to 50 meV left. The size correction (after Kumagai and Oba) uses a static permittivity of 12.5. Of the structures in PBEsol, 4 began from random distortions, at a charge of 0. Where PBEsol left other forms near the best there, the lowest few were relaxed in r²SCAN+rVV10 too. That stage found no clearly lower state that is counted.", "At a charge of 0, it has 4 In at 2.60 Å, where P had 4 In at 2.55 Å.", "An electron that might trap itself beside it wasn't sought.", "Only the nearest neighbours are listed, so longer bonds may be left out.", "Every value leaves out spin–orbit coupling, which in r²SCAN+rVV10 narrows the host's gap by 0.03 eV (3%).", "The host was relaxed with its symmetry kept. On a coarser k-mesh that both codes took, VASP's gap with the supercell's PAW files differs from our DFT code's in HSE06 by −0.004 eV (−0.2%), and in DD-RSH-CAM by −0.016 eV (−1.1%).", "DD-RSH-CAM's share of exact exchange comes from the electronic permittivity in r²SCAN, and wasn't made self-consistent. Fitted to the screening in the random-phase approximation on r²SCAN's bands, its inverse range is 1.20 Å⁻¹.", "The search can still miss a lower structure. In 91 settled defects of a random sample, twelve further random starting structures at each charge that they held lowered the least energy at some Fermi level by over 0.1 eV in 11, in r²SCAN's first supercell. The median of those falls was 0.4 eV (17% of the gap), and the largest 1.9 eV. Counting unstable charges too, 27 of 424 states fell by over 0.1 eV. This record's values include no such further random structures.", "To scale any error here, 0.1 eV is 7.1% of this crystal's gap in HSE06. The tests and other runs of ours that the methods' notes cite mostly used earlier builds of the programs."], "on r²SCAN+rVV10": ["Aligned by the mean electrostatic potential, HSE06's valence-band top lies 0.24 eV below r²SCAN+rVV10's, and its conduction-band bottom 0.12 eV above r²SCAN+rVV10's, whose gap is 1.06 eV with the supercell's settings. Unless it is said below, a deep level stays put while those edges move, so its depth changes by that edge's shift.", "With r²SCAN+rVV10, VASP also relaxed the states that are stable or nearly so in a larger supercell, of 128 atoms whose images lie 16.6 Å apart, and corrected them likewise. That changed their energies by −0.01 eV at 0. In that cell they and the perfect crystal were last relaxed with four k-points in place of one, which by itself changed their energies by up to 0.01 eV. The results include those changes, while the structures are the first cell's. Any other charge takes the change of the nearest one that was repeated. Counting from the valence-band top, the first cell alone gave no level in the gap.", "The defect is neutral at every Fermi level, with no level in the gap.", "With the Fermi level at the valence-band top, the formation energy is 1.42 eV at a charge of +2. By these runs that charge is never stable, and in a larger cell the defect may not keep it.", "The chemical potentials rest on energies at 0 K in r²SCAN+rVV10, by our DFT code, of the elements, the host and any competing phases, each relaxed within its symmetry and searched for lower magnetic states in small cells. Those phases were picked from lists of known and predicted crystals by earlier calculations and learned potentials' estimates, so one may have been missed. Unmeasured cells that seem to be only the host with a little of the guest weren't counted.", "The formation energy depends only on the difference between the two chemical potentials, and other pairs may give the same."], "on HSE06": ["Our DFT code then relaxed the perfect cell and two of the defect's structures in HSE06, on the same lattice but without dispersion forces. The perfect cell's atoms hardly moved. The valence-band top is the perfect cell's highest level, moved by HSE06's step from its k-point to the true top, and the gap of 1.4 eV is HSE06's by our DFT code.", "At each structure's end our DFT code searched for a lower electronic state, with the net spin free. The atoms were held in that search, so it can miss a state that is lower only once they have moved. For the states that count it found none more than 0.03 eV lower.", "With r²SCAN+rVV10, VASP also relaxed the states that are stable or nearly so in a larger supercell, of 128 atoms whose images lie 16.6 Å apart, and corrected them likewise. That changed their energies by −0.01 eV at 0. In that cell they and the perfect crystal were last relaxed with four k-points in place of one, which by itself changed their energies by up to 0.01 eV. HSE06 wasn't run in that cell, and its energies at those charges are given the same changes. Any other charge takes the change of the nearest one that was repeated.", "The defect is neutral at every Fermi level, with no level found in the gap. No positive state was found to be stable in the gap. No negative state was found to be stable in the gap.", "Counting from the valence-band top, the study from r²SCAN+rVV10's energies, in the same gap, has no level in the gap.", "The defect's own relaxation in HSE06 gained 0.02 eV at +2 and 0.00 eV at 0."], "on DD-RSH-CAM": ["Our DFT code then relaxed the perfect cell and two of the defect's structures in DD-RSH-CAM, on the same lattice but without dispersion forces. The perfect cell's atoms hardly moved. The valence-band top is the perfect cell's highest level, moved by DD-RSH-CAM's step from its k-point to the true top, and the gap of 1.5 eV is DD-RSH-CAM's by our DFT code. DD-RSH-CAM's share of exact exchange falls from 100% at short range to 10% at long range, which is the inverse of the crystal's electronic permittivity, and is half way between at 0.4 Å.", "At each structure's end our DFT code searched for a lower electronic state, with the net spin free. The atoms were held in that search, so it can miss a state that is lower only once they have moved. For the states that count it found none more than 0.03 eV lower.", "With r²SCAN+rVV10, VASP also relaxed the states that are stable or nearly so in a larger supercell, of 128 atoms whose images lie 16.6 Å apart, and corrected them likewise. That changed their energies by −0.01 eV at 0. In that cell they and the perfect crystal were last relaxed with four k-points in place of one, which by itself changed their energies by up to 0.01 eV. DD-RSH-CAM wasn't run in that cell, and its energies at those charges are given the same changes. Any other charge takes the change of the nearest one that was repeated.", "The defect is neutral at every Fermi level, with no level found in the gap. No positive state was found to be stable in the gap. No negative state was found to be stable in the gap.", "Counting from the valence-band top, the study from r²SCAN+rVV10's energies, in HSE06's gap of 1.4 eV, has no level in the gap.", "The defect's own relaxation in DD-RSH-CAM gained 0.01 eV at +2 and 0.00 eV at 0."]}, "run_times": ["HSE06 single point, with a search for lower states, in our DFT code (54 atoms): 141 s on 8 vCPUs (AMD EPYC).", "HSE06 relaxation, with a search for lower states, in our DFT code (54 atoms): 51 s on 8 vCPUs (AMD EPYC).", "HSE06 band edges of the host in our DFT code (2 atoms): 5 s on 16 vCPUs (AMD EPYC).", "HSE06 relaxation, with a search for lower states, in our DFT code, 2 runs (54 atoms): 13 to 17 s each on one H200.", "DD-RSH-CAM single point, with a search for lower states, in our DFT code (54 atoms): 185 s on 8 vCPUs (AMD EPYC).", "DD-RSH-CAM relaxation, with a search for lower states, in our DFT code (54 atoms): 76 s on 8 vCPUs (AMD EPYC).", "DD-RSH-CAM band edges of the host in our DFT code (2 atoms): 6 s on 16 vCPUs (AMD EPYC).", "DD-RSH-CAM relaxation, with a search for lower states, in our DFT code, 2 runs (54 atoms): 21 to 23 s each on one H200.", "HSE06 single point of a reference in our DFT code, 2 runs (2 to 4 atoms): 9 to 28 s each on 8 vCPUs (AMD EPYC).", "r²SCAN+rVV10 single point, with a search for lower states, in our DFT code, 2 runs (54 atoms): 28 to 44 s each on 8 vCPUs (AMD EPYC, Intel Xeon).", "r²SCAN+rVV10 single point of a reference in our DFT code, 2 runs (2 to 4 atoms): 6 to 8 s each on 8 vCPUs (Intel Xeon)."]}